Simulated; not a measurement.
{"formula": "Ag2CoCl4", "space_group": "I-42m", "property": "refractive index and optical absorption", "method": {"name": "r²SCAN+U+rVV10 by independent particles, moved to HSE06's gap, without excitons, local fields, phonons or spin–orbit coupling", "program": "dft", "known_error": "We have no test on magnets, and in our tests on 54 other crystals with direct gaps over 1.2 eV, it missed the refractive index measured below the gap by 3% on average."}, "notes": ["In a magnet one shift for all transitions is crude, and those within an ion's own shell, which colour many such crystals, are missing.", "The onsets share the error of HSE06's gap. In our tests on 44 magnetic insulators of 3d metals, HSE06 missed the measured gap, mostly an edge of absorption, by 0.7 eV on average, and was usually too wide.", "Coordinates of k are in the reciprocal axes of the conventional cell.", "The remaining notes are on the crystal's structure and ground state.", "In our tests on five chlorides and bromides, the gap in r²SCAN with a U was up to 1.5 eV too narrow.", "r²SCAN+U+rVV10 can choose the wrong magnetic order, or give one to a crystal that really has none."], "caution": "The crystal's structure or ground state is in some doubt; see the notes after the results.", "values": {"refractive_index_at_long_wavelengths": 1.86, "electronic_permittivity": 3.47, "refractive_index_at_589_nm": 1.9, "refractive_index_at_589_nm_by_polarisation": {"across c": 1.94, "along c": 1.83}, "birefringence_at_long_wavelengths": 0.104, "birefringence_at_589_nm": 0.115, "abbe_number": 27, "onset_of_direct_absorption_at_1_per_μm_eV": 3.76, "onset_above_band_gap_eV": 0.16, "onset_of_direct_absorption_at_10_per_μm_eV": 4.8, "direct_absorption_at_589_nm_per_μm": 0, "efficiency_of_an_ideal_solar_cell_0.5_μm_thick_by_direct_absorption_percent": 0.4}, "structure": {"cell": {"a": 6.568, "c": 7.856}, "sites": [["Ag", "4d", 0, 0.5, 0.25], ["Co", "2a", 0, 0, 0], ["Cl", "8i", 0.23, 0.23, 0.1061]], "relaxed_in": "r²SCAN+U+rVV10 (U = 2.3 eV on Co)", "starting_structure": "a calculated one, made by putting other elements into a structure from the Materials Project or the Crystallography Open Database and relaxing it with the learned potential PET-OMat"}, "ground_state": {"method": "r²SCAN+U+rVV10", "program": "dft", "energy_above_hull_meV_per_atom": 75, "magnetic_order": "ferromagnetic", "kind_of_order_is_decided_in_this_method": false}, "notes_on_the_results": {"notes": ["Every transition is moved up by 1.16 eV, which makes the least direct gap 3.73 eV, as in HSE06. The band gap in HSE06 is 3.60 eV, and without a phonon or the flip of a spin nothing is absorbed between the two.", "The transition across r²SCAN+U+rVV10's least direct gap, at a point near k = (0.63, 0, 0), is weak: its Kane energy 2|p|²/m is 0.04 eV, as a mean over polarisations (0.05 across c and 0.00 along c). The first transition at that point whose mean Kane energy is 1 eV or more lies 2.62 eV higher.", "The polarisations' onsets lie close together: their spread, from where one reaches 1 per μm to where all do, is 0.04 eV.", "Up to 11 eV, the mean ε₂, smoothed by 0.1 eV, has peaks of 0.61 at 4.0 eV, 2.6 at 7.4 eV and 5.6 at 10.3 eV.", "The remaining notes are on the crystal's structure and ground state.", "The crystal's relaxation moved far from the starting structure.", "The magnetic order is undecided, since the lowest states are too close to rank with confidence.", "The gap depends on the order: in r²SCAN+U+rVV10 and on the same k-points, another state, with opposed spins and no net moment, has a gap that is 0.06 eV wider."]}, "run_times": {"this_property": ["HSE06 single point with band energies (7 atoms, 75 k-points, bands at 6 k-points, spin-polarised): 34 s on 16 vCPUs (Intel Xeon).", "r²SCAN+U+rVV10 single point with independent-particle optics (7 atoms, 6×6×6 k-mesh, 80 bands, k·p interpolation between the k-points, spin-polarised): 2.8 min on 4 vCPUs (Intel Xeon).", "r²SCAN+U+rVV10 single point with independent-particle optics (7 atoms, 6×6×6 k-mesh, 1 k-point for the optics, 20 empty bands, spin-polarised): 2.2 min on 4 vCPUs (Intel Xeon).", "Together these used 29 vCPU-minutes."]}}